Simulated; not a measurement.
{"formula": "Sn2SCl2", "space_group": "P2_1/m", "property": "band gap", "method": {"name": "HSE06, without phonons or spin–orbit coupling, but for the values that name the coupling", "program": "dft", "known_error": "In our tests on 150 semiconductors to which it gave 1 to 4 eV, HSE06 missed the measured gap by 0.3 eV on average, and was up to about 1 eV too narrow in ionic ones."}, "notes": ["HSE06's band edges were sought on its k-mesh, at points where the ground state's bands lie at or near their edges, and where its own levels pointed to a narrower gap. So a place that symmetry doesn't fix is usually taken from those bands, and is only rough.", "The change that spin–orbit coupling makes to the gap is from HSE06 made self-consistent with it.", "Coordinates of k are in the reciprocal axes of the conventional cell."], "caution": "The crystal's structure or ground state is in some doubt; see the notes after the results.", "values": {"band_gap_eV": 2.06, "gap_type": "indirect", "valence_top_at": "Γ", "conduction_bottom_at": "near k = (0, 0.38, 0)", "least_direct_gap_eV": 2.32, "least_direct_gap_at": "zone-boundary point k = (0.5, 0, −1)", "band_gap_with_spin_orbit_eV": 2.05, "least_direct_gap_with_spin_orbit_eV": 2.29}, "structure": {"cell": {"a": 5.203, "b": 3.923, "c": 14.764, "beta": 113.92}, "sites": [["Sn", "2e", 0.2293, 0.25, 0.1127], ["Sn", "2e", 0.2062, 0.25, 0.6448], ["S", "2e", 0.1349, 0.25, 0.9247], ["Cl", "2e", 0.7365, 0.25, 0.4876], ["Cl", "2e", 1.0708, 0.25, 0.3046]], "relaxed_in": "r²SCAN+rVV10", "starting_structure": "a calculated one from the Alexandria database"}, "ground_state": {"method": "r²SCAN+rVV10", "program": "dft", "energy_above_hull_meV_per_atom": 80, "band_gap_eV": 1.65, "band_gap_with_spin_orbit_eV": 1.64, "magnetic_order": "none"}, "notes_on_the_results": {"notes": ["The remaining notes are on the crystal's structure and ground state.", "The crystal's relaxation moved far from the starting structure."]}, "run_times": {"this_property": ["HSE06 single point with band energies, 2 runs (10 atoms): 13 s (18 k-points, bands at 2 k-points) and 22 s (36 k-points, bands at 6 k-points) on 16 vCPUs (Intel Xeon).", "HSE06+SOC single point with band energies (10 atoms, 18 k-points, bands at 2 k-points): 70 s on 16 vCPUs (Intel Xeon).", "Together these used 28 vCPU-minutes."]}}